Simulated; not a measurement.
{"formula": "YTiZn2", "space_group": "P4/mmm", "property": "altermagnetism and spin splitting", "method": {"name": "r²SCAN", "program": "dft", "known_error": "Its classing of a given order agreed with a second analysis for all 137 antiferromagnets in our tests, so it is as sure as the calculated order and structure."}, "notes": ["In the calculated order, spins are opposed in half of the Ti–Ti pairs at 3.37 Å and in all at 4.77 Å. The real crystal's pattern can be another.", "The remaining notes are on the crystal's structure and ground state.", "r²SCAN can give a metal moments that are too large, or that the real one lacks, and can choose the wrong order."], "caution": "The crystal's structure or ground state is in some doubt; see the notes after the results.", "structure": {"cell": {"a": 3.37, "c": 6.618}, "sites": [["Y", "1a", 0, 0, 0], ["Ti", "1b", 0, 0, 0.5], ["Zn", "2h", 0.5, 0.5, 0.2917]], "relaxed_in": "r²SCAN", "starting_structure": "a calculated one from the Alexandria database"}, "values": {"is_altermagnet": false, "largest_spin_moment_within_a_sphere_μB": 0.78}, "ground_state": {"method": "r²SCAN", "program": "dft", "energy_above_hull_meV_per_atom": 78, "magnetic_order": "antiferromagnetic"}, "notes_on_the_results": {"notes": ["It isn't an altermagnet, since a translation takes one spin's atoms to the other's, which makes the two spins' bands the same at every k-point. None of the orders that were searched is one.", "The remaining notes are on the crystal's structure and ground state.", "In its magnetic order, a distortion strains the crystal by up to 0.5%, which is averaged out in the structure that is given."]}}